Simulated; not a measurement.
{"formula": "AgMnSe2", "space_group": "P3m1", "property": "relaxed structure and formation energy", "method": {"name": "r²SCAN", "program": "dft", "known_error": "On magnetic metals in our tests, it missed measured formation enthalpies by 0.08 eV per atom and volumes by 2% on average. Its competing phases and elements may have used any of our builds. Put on one zero, their energies agreed within 0.13 meV per atom in nine of ten, but about one magnetic run in fifty ended in another state."}, "notes": ["A learned potential took the relaxation's first steps, and DFT finished it. No distortion of lower symmetry was looked for, except any that an order of spins or orbitals brings, so the crystal may be unstable against one.", "The hull is built from a list of measured and predicted phases of these elements, in the same method. Most of those were relaxed by a learned potential and then loosely by DFT, which in a few left the potential's cell as it was.", "In our tests the cohesive energies of 22 transition metals missed by 0.4 eV per atom on average, and a compound carries its elements' errors in proportion.", "The states at the Fermi level are averaged over about 0.1 eV.", "A label such as Se1 counts that element's sites, in the structure's order.", "The formation energy is relative to fcc Ag, antiferromagnetic δ-Mn (lower in r²SCAN than its usual form) and trigonal Se.", "Without a U, r²SCAN can turn an insulating sulfide or selenide with moments into a metal, as r²SCAN did GaV₄S₈ in our tests, though most such metals had no gap in HSE06 either.", "r²SCAN can give a metal moments that are too large, or that the real one lacks, and can choose the wrong order."], "caution": "Some of these results are doubtful; see the notes after them.", "values": {"formation_energy_eV_per_atom": -0.502, "energy_above_hull_meV_per_atom": 36, "cohesive_energy_eV_per_atom": 3.29, "band_gap_eV": 0.0, "states_at_fermi_level_per_eV_per_atom": 0.4, "unenhanced_sommerfeld_coefficient_mJ_per_K2_per_mol_of_atoms": 0.93, "density_g_per_cm3": 6.12, "volume_Å3_per_atom": 21.75, "magnetic_order": "ferromagnetic", "kind_of_order_is_decided_in_this_method": true, "net_moment_μB_per_formula_unit": 4.0, "dimensions_of_bonding": 3, "is_polar": true, "nearest_neighbours_Å": {"Ag–Se": 2.53, "Mn–Se": 2.56}, "neighbours": {"Ag": "4 Se (1 at 2.53 and 3 at 2.77 Å) [AgSe₄, with angles of 85 and 129°]", "Mn": "6 Se (3 at 2.56 and 3 at 2.64 Å) [MnSe₆ octahedron, angles 87 to 95°]", "Se1": "1 Ag at 2.53 Å and 3 Mn at 2.56 Å", "Se2": "3 Mn at 2.64 Å and 3 Ag at 2.77 Å"}, "shortest_distances_of_other_pairs_Å": {"Ag–Ag": 3.76, "Mn–Mn": 3.76, "Ag–Mn": 3.89}, "lowest_mixture_of_other_formulas": [{"formula": "Ag2Se", "space_group": "P2_12_12_1", "share_of_atoms": 0.375, "formation_energy_eV_per_atom": -0.132, "structure_is_from": "the Materials Project"}, {"formula": "MnSe2", "space_group": "P-3m1", "share_of_atoms": 0.375, "formation_energy_eV_per_atom": -0.675, "structure_is_by_analogy": true}, {"formula": "MnSe", "space_group": "F-43m", "share_of_atoms": 0.25, "formation_energy_eV_per_atom": -0.94, "structure_is_from": "the Materials Project"}], "energy_above_that_mixture_meV_per_atom": 36}, "structure": {"cell": {"a": 3.757, "c": 7.115}, "sites": [["Ag", "1a", 0, 0, 0], ["Mn", "1b", "1/3", "2/3", 0.4542], ["Se", "1a", 0, 0, 0.6444], ["Se", "1c", "2/3", "1/3", 0.2429]], "relaxed_in": "r²SCAN", "before_relaxation": {"source": "a calculated one from the Alexandria database", "space_group": "P3m1", "cell": {"a": 3.754, "c": 7.177}, "sites": [["Ag", "1a", 0, 0, 0], ["Mn", "1b", "1/3", "2/3", 0.4561], ["Se", "1a", 0, 0, 0.6438], ["Se", "1c", "2/3", "1/3", 0.2481]]}}, "notes_on_the_results": {"notes": ["Through its 4 Se, Ag shares edges with 3 Mn, and corners with 6 Ag (Ag–Se–Ag 85°) and 6 Mn. Through its 6 Se, Mn shares edges with 3 Ag and 6 Mn, and corners with 6 Ag.", "Another structure of this formula, one built by analogy with a form of AgCrSe₂, in space group R3m, lies 5 meV per atom below the crystal. That structure has a formation energy of −0.507 eV per atom and 21.8 Å³ per atom, and is listed with 4 atoms in its primitive cell. On its own mesh of k-points, that structure's gap is zero in r²SCAN (a full calculation may find another magnetic order, and a gap that differs by about 1 eV).", "The MnSe₂ in the mixture lies 46 meV per atom below a measured form, which is in space group Pa-3 (COD 1010097).", "The MnSe in the mixture lies 40 meV per atom below its usual form, which is in space group Fm-3m (COD 1541251).", "The Mn ions lie on a symmetry axis and, by a rough count from the net moment, may have their d level partly filled, and no run started from a Jahn–Teller distortion that alternates from ion to ion. So r²SCAN could have missed a gap that needs such a distortion, or an order of the orbitals or charges."]}, "run_times": {"relaxation_and_ground_state": ["The learned potential PET-OMat, first guess at the structure, which DFT may not use (4 atoms): 8 s on 4 vCPUs (Intel Xeon).", "r²SCAN single point, 3 runs (spin-polarised): from 15 s (4 atoms, 144 k-points) to 33 s (8 atoms, 288 k-points, light settings) on 4 vCPUs (Intel Xeon), summing to 68 s.", "r²SCAN single point, 8 runs (spin-polarised): from 19 s (8 atoms, 288 k-points, light settings) to 70 s (16 atoms, 900 k-points) on 16 vCPUs (Intel Xeon), summing to 5.5 min.", "r²SCAN relaxation, 4 runs (spin-polarised): from 17 s (4 atoms, 576 k-points, 5 steps) to 79 s (8 atoms, 1,800 k-points, 4 steps) on 16 vCPUs (Intel Xeon), summing to 3.2 min.", "r²SCAN single point with band energies, 3 runs (4 atoms, 3,600 k-points, spin-polarised): from 24 s (bands at 12 k-points) to 50 s (bands at 33 k-points) on 16 vCPUs (Intel Xeon), summing to 1.8 min.", "Together these used 2.9 vCPU-hours."]}}